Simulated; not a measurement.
{"formula": "Ra2OsO4", "space_group": "I4/mmm", "property": "band gap", "method": {"name": "HSE06, without phonons or spin–orbit coupling", "program": "dft", "known_error": "In our tests HSE06 left no gap in two magnets that are measured to have one of about 1 eV or more."}, "notes": ["The calculation keeps the crystal's symmetry, so it could miss a gap that needs orbitals or charges to order, or atoms to pair.", "Spin–orbit coupling, which is left out, can open a gap in a partly filled 4d or 5d shell.", "An atomic sphere holds only a third to three quarters of a 4d or 5d ion's spin.", "The remaining notes are on the crystal's structure and ground state.", "Nearly all the compounds of Ra from which the hull is built are copies of like elements' compounds, so a missing competing phase is likelier than usual.", "Without a U, r²SCAN can turn an insulating oxide or halide with moments into a metal.", "The magnetic orders were compared without spin–orbit coupling, which is strong on Os, and can change which is lowest.", "r²SCAN can give a metal moments that are too large, or that the real one lacks, and can choose the wrong order."], "caution": "The crystal's structure or ground state is in some doubt; see the notes after the results.", "values": {"band_gap_eV": 0.0, "sizes_of_the_largest_moments_within_atomic_spheres_μB": {"Os": 0.96, "O": 0.17}}, "structure": {"cell": {"a": 4.074, "c": 13.821}, "sites": [["Ra", "4e", 0, 0, 0.3554], ["Os", "2a", 0, 0, 0], ["O", "4c", 0, 0.5, 0], ["O", "4e", 0, 0, 0.1479]], "relaxed_in": "r²SCAN", "starting_structure": "a guess, made by putting other elements into another crystal's structure, with its cell estimated from like compounds, by learned potentials and a fit to DFT's volumes"}, "ground_state": {"method": "r²SCAN", "program": "dft", "energy_above_hull_meV_per_atom": 70, "band_gap_eV": 0.0, "band_gap_with_spin_orbit_eV": 0.0, "magnetic_order": "antiferromagnetic", "kind_of_order_is_decided_in_this_method": false}, "notes_on_the_results": {"notes": ["The remaining notes are on the crystal's structure and ground state.", "The magnetic order is undecided, since the states that were compared may fill their orbitals differently.", "In its magnetic order, a distortion strains the crystal by up to 0.7%, which is averaged out in the structure that is given.", "By the formula's charges, its Os has four 5d electrons, and in an octahedron spin–orbit coupling usually leaves such an ion with no moment (J = 0). So the real crystal may well have no moments on Os, and no order of them. In our tests K₂OsBr₆ and Ba₂YIrO₆ kept their moments even with the coupling, though both are really non-magnetic (Warzanowski et al., doi:10.1103/PhysRevB.108.125120, 2023; and Hammerath et al., arXiv:1707.06027, 2017)."]}, "run_times": {"this_property": ["HSE06 single point with band energies, 2 runs (14 atoms, 60 k-points, bands at 6 k-points, spin-polarised): 27 to 42 s each on 32 vCPUs.", "PBEsol+U single point, 5 runs (14 atoms, 12 k-points, spin-polarised): 6 to 16 s each on 4 vCPUs, summing to 47 s.", "PBEsol+U search for the lowest filling of the orbitals (14 atoms, 12 k-points, spin-polarised, light settings): 52 s on 4 vCPUs (Intel Xeon).", "Together these used 43 vCPU-minutes."]}}